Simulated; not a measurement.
{"formula": "C19H18O", "space_group": "C2", "property": "band gap", "method": {"name": "HSE06, without phonons or spin–orbit coupling, but for the values that name the coupling", "program": "dft", "known_error": ""}, "notes": ["Coordinates of k are in the reciprocal axes of the conventional cell."], "caution": "The crystal's structure or ground state is in some doubt; see the notes after the results.", "structure": {"cell": {"a": 10.397, "b": 6.24, "c": 10.468, "beta": 100.61}, "sites": [["C", "2a", 0, 0, 0], ["C", "4c", 0.0855, 0.6939, 0.1358], ["C", "4c", 0.1166, 0.4251, 0.3092], ["C", "4c", 0.1103, 0.8828, 0.0814], ["C", "4c", 0.1135, 0.928, 0.6693], ["C", "4c", 0.1732, 0.5629, 0.2287], ["C", "4c", 0.1933, 0.296, 0.4007], ["C", "4c", 0.1711, 0.7973, 0.5882], ["C", "4c", 0.19, 0.0602, 0.7596], ["C", "4c", 0.2375, 0.0006, 0.1112], ["H", "4c", 0.0108, 0.4221, 0.2993], ["H", "4c", 0.014, 0.6343, 0.8862], ["H", "4c", 0.0082, 0.9264, 0.6635], ["H", "4c", 0.1482, 0.193, 0.4633], ["H", "4c", 0.112, 0.6939, 0.5175], ["H", "4c", 0.1434, 0.1558, 0.8242], ["H", "4c", 0.2206, 0.1711, 0.0937], ["H", "4c", 0.1947, 0.4447, 0.9503], ["H", "4c", 0.2152, 0.4786, 0.7877], ["O", "2a", 0, 0.1979, 0]], "relaxed_in": "r²SCAN+rVV10", "starting_structure": "a measured one from the Crystallography Open Database"}, "values": {"band_gap_eV": 3.49, "gap_type": "direct", "valence_top_at": "zone-boundary point k = (1, 0, 0)", "conduction_bottom_at": "zone-boundary point k = (1, 0, 0)", "least_direct_gap_eV": 3.49, "band_gap_with_spin_orbit_eV": 3.49}, "ground_state": {"method": "r²SCAN+rVV10", "program": "dft", "energy_above_hull_meV_per_atom": 167, "band_gap_eV": 2.73, "magnetic_order": "none"}, "notes_on_the_results": {"notes": ["Spin–orbit coupling doesn't change the gap in r²SCAN on this structure, and so is taken not to change HSE06's.", "The remaining notes are on the crystal's structure and ground state.", "The crystal's relaxation moved far from the starting structure.", "Its volume ends 8% smaller than in the measured structure from which it began. The calculation leaves out thermal and zero-point expansion."]}, "run_times": {"this_property": ["HSE06 single point with band energies (38 atoms, 30 k-points, bands at 4 k-points): 22 s on 16 vCPUs (AMD EPYC).", "r²SCAN single point (38 atoms, 30 k-points): 16 s on 4 vCPUs (AMD EPYC).", "r²SCAN single point (38 atoms, 108 k-points): 18 s on 16 vCPUs (AMD EPYC).", "r²SCAN single point with band energies, 2 runs (38 atoms, 30 k-points): 7 s (bands at 6 k-points) and 15 s (bands at 77 k-points) on 16 vCPUs (AMD EPYC).", "r²SCAN+SOC single point with band energies (38 atoms, 30 k-points, with a search for the band edges over many further k-points): 57 s on 16 vCPUs (AMD EPYC).", "Together these used 33 vCPU-minutes.", "Of these, the runs added for a study of the band edges with spin–orbit coupling (methods run: r²SCAN, r²SCAN+SOC) used 27 vCPU-minutes.", "A calculation may also rest on runs that weren't added for it."]}}